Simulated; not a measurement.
{"material": "amorphous Ga₀.₅Ge₀.₅O₁.₅N₀.₁₇ on 4H-SiC", "family": "amorphous insulators on GaN and silicon carbide", "design": {"channel": "4H-SiC", "host": "Ge", "guest": "Ga", "share": 0.5, "nitrogen": 0.1}, "what": "one periodic stack of amorphous Ga₀.₅Ge₀.₅O₁.₅N₀.₁₇ and 4H-SiC(0001), with two interfaces", "formula": "Ga21C120Ge21H24N9O72Si120", "method": "Quenched from the melt with the learned potential PET-MAD, and partly relaxed in r²SCAN with the channel's inner planes held. The barriers use this stack's line-up, HSE06 edges for the channel, and dielectric-dependent PBE0 edges for the vibrating glass. The channel is two mirrored halves, whose backs are capped with hydrogen and face each other across a gap.", "check_against_measurements": {"summary": "Barriers for holes were compared with 18 photoemission values from three groups, mostly of simple oxides on GaN. A change of insulator within one group's values was 0.63 eV off, against 1.03 eV for predicting no change, but among the metal oxides alone it was hardly better than predicting no change. Barriers for electrons failed the same check (1.6 eV off, no better than no change), and oxynitrides, the interface's own dipole and the other properties are unchecked.", "properties": {"barrier for holes": {"bar": "missed, with an error in a change of 0.63 eV, where 0.5 was allowed and predicting no change gives 1.03", "least_change_taken_as_resolved": "0.65 eV"}}, "failed": {"barrier for electrons": "an error in a change of 1.63 eV, against a bar of 0.50 and 1.60 for predicting no change"}}, "caveats": ["By our own rule, a cell is partly crystallised if its cations' strongest Bragg peak is over half a perfect crystal's. Glassy ones have 0.15 to 0.4 of it, and some lie between.", "The hybrid's gaps of these glasses can miss those of real films by about 2 eV either way. Silica's is 9.9 eV against a measured 8.9 (Afanas'ev and Stesmans, 2000), and MgO's barriers on GaN are 2.3 eV for holes and 0.1 for electrons, against a measured 1.2 and 2.8 (Supardan and colleagues, 2019)."], "caution": "Some of these results are doubtful; see the notes after them.", "quench_ps": 14.7, "partly_crystallised": false, "strongest_bragg_peak_of_the_cations": 0.267, "barriers_ev": {"electrons": -0.414, "holes": 2.211}, "r2scan_gap_at_one_k_point_ev": 1.855, "largest_force_left_ev_angstrom": 0.143, "structure_from_learned_potential": {"lattice_angstrom": [[9.228, 5.328, 0.0], [-9.228, 5.328, 0.0], [0.0, 0.0, 44.812]], "sites_fractional": [["Si", 0.9938, 0.5032, 0.6126], ["Si", 0.1649, 0.8333, 0.612], ["Si", 0.9947, 0.0025, 0.6126], ["Si", 0.165, 0.3353, 0.6111], ["Si", 0.3264, 0.6627, 0.6114], ["Si", 0.3256, 0.1627, 0.6125], ["Si", 0.4933, 0.501, 0.6117], ["Si", 0.6668, 0.8346, 0.6119], ["Si", 0.4948, 0.0024, 0.6114], ["Si", 0.6635, 0.3334, 0.6104], ["Si", 0.8257, 0.6633, 0.6124], ["Si", 0.8281, 0.1648, 0.6116], ["C", 0.163, 0.6668, 0.5974], ["C", 0.3293, 0.9991, 0.597], ["C", 0.1614, 0.1664, 0.5976], ["C", 0.3299, 0.5003, 0.5965], ["C", 0.497, 0.8335, 0.5993], ["C", 0.4946, 0.3331, 0.5985], ["C", 0.6624, 0.6665, 0.5978], ["C", 0.83, 0.0005, 0.5972], ["C", 0.663, 0.1658, 0.5972], ["C", 0.8283, 0.5007, 0.5969], ["C", 0.9955, 0.8331, 0.5997], ["C", 0.9954, 0.3338, 0.5987], ["Si", 0.166, 0.6666, 0.5556], ["Si", 0.3326, 0.9998, 0.5554], ["Si", 0.1656, 0.1663, 0.5557], ["Si", 0.3328, 0.4999, 0.555], ["Si", 0.4994, 0.8333, 0.556], ["Si", 0.4988, 0.3334, 0.5559], ["Si", 0.666, 0.6665, 0.5556], ["Si", 0.8331, 0.0002, 0.5553], ["Si", 0.6661, 0.1664, 0.5552], ["Si", 0.8327, 0.5005, 0.5553], ["Si", 0.9992, 0.8333, 0.5563], ["Si", 0.9991, 0.3334, 0.556], ["C", 0.1667, 0.5, 0.5414], ["C", 0.3333, 0.8333, 0.5414], ["C", 0.1667, 1.0, 0.5414], ["C", 0.3333, 0.3333, 0.5414], ["C", 0.5, 0.6667, 0.5414], ["C", 0.5, 0.1667, 0.5414], ["C", 0.6667, 0.5, 0.5414], ["C", 0.8333, 0.8333, 0.5414], ["C", 0.6667, 1.0, 0.5414], ["C", 0.8333, 0.3333, 0.5414], ["C", 0.0, 0.6667, 0.5414], ["C", 0.0, 0.1667, 0.5414], ["Si", 0.1667, 0.5, 0.4992], ["Si", 0.3333, 0.8333, 0.4992], ["Si", 0.1667, 1.0, 0.4992], ["Si", 0.3333, 0.3333, 0.4992], ["Si", 0.5, 0.6667, 0.4992], ["Si", 0.5, 0.1667, 0.4992], ["Si", 0.6667, 0.5, 0.4992], ["Si", 0.8333, 0.8333, 0.4992], ["Si", 0.6667, 1.0, 0.4992], ["Si", 0.8333, 0.3333, 0.4992], ["Si", 0.0, 0.6667, 0.4992], ["Si", 0.0, 0.1667, 0.4992], ["C", 0.1667, 0.6667, 0.4851], ["C", 0.3333, 0.0, 0.4851], ["C", 0.1667, 0.1667, 0.4851], ["C", 0.3333, 0.5, 0.4851], ["C", 0.5, 0.8333, 0.4851], ["C", 0.5, 0.3333, 0.4851], ["C", 0.6667, 0.6667, 0.4851], ["C", 0.8333, 0.0, 0.4851], ["C", 0.6667, 0.1667, 0.4851], ["C", 0.8333, 0.5, 0.4851], ["C", 0.0, 0.8333, 0.4851], ["C", 0.0, 0.3333, 0.4851], ["Si", 0.1667, 0.6667, 0.443], ["Si", 0.3333, 0.0, 0.443], ["Si", 0.1667, 0.1667, 0.443], ["Si", 0.3333, 0.5, 0.443], ["Si", 0.5, 0.8333, 0.443], ["Si", 0.5, 0.3333, 0.443], ["Si", 0.6667, 0.6667, 0.443], ["Si", 0.8333, 0.0, 0.443], ["Si", 0.6667, 0.1667, 0.443], ["Si", 0.8333, 0.5, 0.443], ["Si", 0.0, 0.8333, 0.443], ["Si", 0.0, 0.3333, 0.443], ["C", 1.0, 0.5, 0.4291], ["C", 0.1667, 0.8333, 0.4291], ["C", 0.0, 0.0, 0.4291], ["C", 0.1667, 0.3333, 0.4291], ["C", 0.3333, 0.6667, 0.4291], ["C", 0.3333, 0.1667, 0.4291], ["C", 0.5, 0.5, 0.4291], ["C", 0.6667, 0.8333, 0.4291], ["C", 0.5, 1.0, 0.4291], ["C", 0.6667, 0.3333, 0.4291], ["C", 0.8333, 0.6667, 0.4291], ["C", 0.8333, 0.1667, 0.4291], ["Si", 1.0, 0.5, 0.3868], ["Si", 0.1667, 0.8333, 0.3868], ["Si", 0.0, 0.0, 0.3868], ["Si", 0.1667, 0.3333, 0.3868], ["Si", 0.3333, 0.6667, 0.3868], ["Si", 0.3333, 0.1667, 0.3868], ["Si", 0.5, 0.5, 0.3868], ["Si", 0.6667, 0.8333, 0.3868], ["Si", 0.5, 1.0, 0.3868], ["Si", 0.6667, 0.3333, 0.3868], ["Si", 0.8333, 0.6667, 0.3868], ["Si", 0.8333, 0.1667, 0.3868], ["C", 0.1667, 0.6667, 0.3727], ["C", 0.3333, 0.0, 0.3727], ["C", 0.1667, 0.1667, 0.3727], ["C", 0.3333, 0.5, 0.3727], ["C", 0.5, 0.8333, 0.3727], ["C", 0.5, 0.3333, 0.3727], ["C", 0.6667, 0.6667, 0.3727], ["C", 0.8333, 0.0, 0.3727], ["C", 0.6667, 0.1667, 0.3727], ["C", 0.8333, 0.5, 0.3727], ["C", 0.0, 0.8333, 0.3727], ["C", 0.0, 0.3333, 0.3727], ["H", 0.1667, 0.6667, 0.3488], ["H", 0.3333, 0.0, 0.3488], ["H", 0.1667, 0.1667, 0.3488], ["H", 0.3333, 0.5, 0.3488], ["H", 0.5, 0.8333, 0.3488], ["H", 0.5, 0.3333, 0.3488], ["H", 0.6667, 0.6667, 0.3488], ["H", 0.8333, 0.0, 0.3488], ["H", 0.6667, 0.1667, 0.3488], ["H", 0.8333, 0.5, 0.3488], ["H", 0.0, 0.8333, 0.3488], ["H", 0.0, 0.3333, 0.3488], ["Si", 0.0054, 0.5055, 0.9992], ["Si", 0.1725, 0.8385, 0.0011], ["Si", 0.0026, 0.0057, 0.9996], ["Si", 0.1744, 0.3358, 0.0006], ["Si", 0.3322, 0.6642, 0.9991], ["Si", 0.3381, 0.1659, 0.0012], ["Si", 0.5023, 0.5005, 0.0001], ["Si", 0.6675, 0.8342, 0.0002], ["Si", 0.504, 0.9988, 0.9999], ["Si", 0.6699, 0.3396, 0.9989], ["Si", 0.8399, 0.6726, 0.0009], ["Si", 0.8347, 0.1713, 0.9991], ["C", 0.1692, 0.6694, 0.0141], ["C", 0.3388, 0.0016, 0.0146], ["C", 0.1705, 0.1681, 0.0142], ["C", 0.336, 0.5018, 0.0145], ["C", 0.4998, 0.8312, 0.0143], ["C", 0.5027, 0.3342, 0.0143], ["C", 0.67, 0.6685, 0.0138], ["C", 0.8341, 0.0035, 0.0135], ["C", 0.6684, 0.1706, 0.013], ["C", 0.8374, 0.5031, 0.0136], ["C", 0.005, 0.8397, 0.0145], ["C", 0.0045, 0.3365, 0.0128], ["Si", 0.1671, 0.667, 0.0561], ["Si", 0.3344, 0.0001, 0.0565], ["Si", 0.1672, 0.1669, 0.0563], ["Si", 0.3338, 0.5005, 0.0562], ["Si", 0.4996, 0.8325, 0.0561], ["Si", 0.5006, 0.3334, 0.0562], ["Si", 0.6671, 0.667, 0.056], ["Si", 0.8333, 0.0007, 0.0558], ["Si", 0.6668, 0.1673, 0.0557], ["Si", 0.834, 0.5004, 0.0559], ["Si", 0.0008, 0.8346, 0.0563], ["Si", 0.0008, 0.334, 0.0557], ["C", 0.1667, 0.5, 0.0701], ["C", 0.3333, 0.8333, 0.0701], ["C", 0.1667, 1.0, 0.0701], ["C", 0.3333, 0.3333, 0.0701], ["C", 0.5, 0.6667, 0.0701], ["C", 0.5, 0.1667, 0.0701], ["C", 0.6667, 0.5, 0.0701], ["C", 0.8333, 0.8333, 0.0701], ["C", 0.6667, 1.0, 0.0701], ["C", 0.8333, 0.3333, 0.0701], ["C", 0.0, 0.6667, 0.0701], ["C", 0.0, 0.1667, 0.0701], ["Si", 0.1667, 0.5, 0.1124], ["Si", 0.3333, 0.8333, 0.1124], ["Si", 0.1667, 1.0, 0.1124], ["Si", 0.3333, 0.3333, 0.1124], ["Si", 0.5, 0.6667, 0.1124], ["Si", 0.5, 0.1667, 0.1124], ["Si", 0.6667, 0.5, 0.1124], ["Si", 0.8333, 0.8333, 0.1124], ["Si", 0.6667, 1.0, 0.1124], ["Si", 0.8333, 0.3333, 0.1124], ["Si", 0.0, 0.6667, 0.1124], ["Si", 0.0, 0.1667, 0.1124], ["C", 0.1667, 0.6667, 0.1264], ["C", 0.3333, 0.0, 0.1264], ["C", 0.1667, 0.1667, 0.1264], ["C", 0.3333, 0.5, 0.1264], ["C", 0.5, 0.8333, 0.1264], ["C", 0.5, 0.3333, 0.1264], ["C", 0.6667, 0.6667, 0.1264], ["C", 0.8333, 0.0, 0.1264], ["C", 0.6667, 0.1667, 0.1264], ["C", 0.8333, 0.5, 0.1264], ["C", 0.0, 0.8333, 0.1264], ["C", 0.0, 0.3333, 0.1264], ["Si", 0.1667, 0.6667, 0.1686], ["Si", 0.3333, 0.0, 0.1686], ["Si", 0.1667, 0.1667, 0.1686], ["Si", 0.3333, 0.5, 0.1686], ["Si", 0.5, 0.8333, 0.1686], ["Si", 0.5, 0.3333, 0.1686], ["Si", 0.6667, 0.6667, 0.1686], ["Si", 0.8333, 0.0, 0.1686], ["Si", 0.6667, 0.1667, 0.1686], ["Si", 0.8333, 0.5, 0.1686], ["Si", 0.0, 0.8333, 0.1686], ["Si", 0.0, 0.3333, 0.1686], ["C", 1.0, 0.5, 0.1825], ["C", 0.1667, 0.8333, 0.1825], ["C", 0.0, 0.0, 0.1825], ["C", 0.1667, 0.3333, 0.1825], ["C", 0.3333, 0.6667, 0.1825], ["C", 0.3333, 0.1667, 0.1825], ["C", 0.5, 0.5, 0.1825], ["C", 0.6667, 0.8333, 0.1825], ["C", 0.5, 1.0, 0.1825], ["C", 0.6667, 0.3333, 0.1825], ["C", 0.8333, 0.6667, 0.1825], ["C", 0.8333, 0.1667, 0.1825], ["Si", 1.0, 0.5, 0.2247], ["Si", 0.1667, 0.8333, 0.2247], ["Si", 0.0, 0.0, 0.2247], ["Si", 0.1667, 0.3333, 0.2247], ["Si", 0.3333, 0.6667, 0.2247], ["Si", 0.3333, 0.1667, 0.2247], ["Si", 0.5, 0.5, 0.2247], ["Si", 0.6667, 0.8333, 0.2247], ["Si", 0.5, 1.0, 0.2247], ["Si", 0.6667, 0.3333, 0.2247], ["Si", 0.8333, 0.6667, 0.2247], ["Si", 0.8333, 0.1667, 0.2247], ["C", 0.1667, 0.6667, 0.2388], ["C", 0.3333, 0.0, 0.2388], ["C", 0.1667, 0.1667, 0.2388], ["C", 0.3333, 0.5, 0.2388], ["C", 0.5, 0.8333, 0.2388], ["C", 0.5, 0.3333, 0.2388], ["C", 0.6667, 0.6667, 0.2388], ["C", 0.8333, 0.0, 0.2388], ["C", 0.6667, 0.1667, 0.2388], ["C", 0.8333, 0.5, 0.2388], ["C", 0.0, 0.8333, 0.2388], ["C", 0.0, 0.3333, 0.2388], ["H", 0.1667, 0.6667, 0.2627], ["H", 0.3333, 0.0, 0.2627], ["H", 0.1667, 0.1667, 0.2627], ["H", 0.3333, 0.5, 0.2627], ["H", 0.5, 0.8333, 0.2627], ["H", 0.5, 0.3333, 0.2627], ["H", 0.6667, 0.6667, 0.2627], ["H", 0.8333, 0.0, 0.2627], ["H", 0.6667, 0.1667, 0.2627], ["H", 0.8333, 0.5, 0.2627], ["H", 0.0, 0.8333, 0.2627], ["H", 0.0, 0.3333, 0.2627], ["O", 0.5034, 0.1584, 0.6985], ["O", 0.7293, 0.435, 0.7463], ["O", 0.9625, 0.6094, 0.701], ["Ga", 0.1485, 0.656, 0.6746], ["O", 0.6919, 0.2973, 0.8224], ["N", 0.9953, 0.5237, 0.8404], ["Ge", 0.3247, 0.5037, 0.6728], ["Ga", 0.0265, 0.6731, 0.9386], ["N", 0.8139, 0.6168, 0.8044], ["Ge", 0.3203, 0.9994, 0.6714], ["Ge", 0.8241, 0.4944, 0.6706], ["N", 0.0033, 0.0135, 0.9613], ["Ga", 0.625, 0.1058, 0.8294], ["Ga", 0.1001, 0.335, 0.715], ["N", 0.3334, 0.662, 0.9604], ["O", 0.9847, 0.7791, 0.8642], ["O", 0.8798, 0.062, 0.7583], ["Ga", 0.0679, 0.1778, 0.9369], ["Ge", 0.6078, 0.335, 0.716], ["Ge", 0.2373, 0.2763, 0.8375], ["N", 0.3056, 0.141, 0.6497], ["O", 0.282, 0.348, 0.6972], ["O", 0.3069, 0.0388, 0.8519], ["Ga", 0.3718, 0.3389, 0.9408], ["O", 0.7932, 0.7471, 0.7567], ["Ga", 0.4548, 0.6972, 0.7815], ["O", 0.7288, 0.2718, 0.909], ["N", 0.5461, 0.8382, 0.748], ["O", 0.689, 0.839, 0.6486], ["Ge", 0.8418, 0.2176, 0.9243], ["O", 0.956, 0.9456, 0.806], ["Ge", 0.3485, 0.3443, 0.7653], ["O", 0.5348, 0.3874, 0.9119], ["Ga", 0.1725, 0.169, 0.674], ["O", 0.8586, 0.6866, 0.9646], ["O", 0.8009, 0.6444, 0.6496], ["O", 0.5127, 0.8299, 0.9091], ["O", 0.1882, 0.5214, 0.6964], ["O", 0.0968, 0.1167, 0.8509], ["O", 0.3234, 0.8393, 0.6918], ["O", 0.1038, 0.967, 0.7589], ["O", 0.027, 0.6419, 0.7613], ["O", 0.0058, 0.3236, 0.7954], ["O", 0.7381, 0.5212, 0.8631], ["O", 0.3351, 0.46, 0.9116], ["Ge", 0.385, 0.9713, 0.8766], ["Ge", 0.673, 0.6194, 0.7838], ["Ga", 0.0766, 0.6589, 0.8717], ["O", 0.4219, 0.255, 0.7442], ["O", 0.583, 0.6407, 0.8715], ["O", 0.8348, 0.1804, 0.9628], ["Ge", 0.102, 0.4719, 0.818], ["O", 0.0184, 0.5204, 0.9626], ["Ga", 0.6541, 0.6663, 0.6755], ["O", 0.3429, 0.159, 0.964], ["O", 0.5087, 0.9823, 0.9636], ["O", 0.3591, 0.9489, 0.7498], ["O", 0.254, 0.2305, 0.7987], ["O", 0.5003, 0.4883, 0.9645], ["O", 0.8077, 0.1435, 0.6487], ["O", 0.2118, 0.4272, 0.8396], ["Ga", 0.0579, 0.0972, 0.7749], ["Ge", 0.7045, 0.41, 0.9252], ["O", 0.1841, 0.3435, 0.6474], ["O", 0.639, 0.7632, 0.8033], ["Ge", 0.5213, 0.9875, 0.7655], ["O", 0.4861, 0.5204, 0.6484], ["O", 0.2769, 0.7857, 0.8576], ["O", 0.6793, 0.3331, 0.6467], ["O", 0.788, 0.8739, 0.8574], ["Ga", 0.2744, 0.0458, 0.7365], ["O", 0.6581, 0.8322, 0.9633], ["Ge", 0.7895, 0.9231, 0.8195], ["O", 0.9626, 0.368, 0.7379], ["Ge", 0.2206, 0.0039, 0.9357], ["O", 0.2029, 0.0207, 0.6988], ["N", 0.4776, 0.9459, 0.8056], ["O", 0.6585, 0.4956, 0.6926], ["Ge", 0.8297, 0.0064, 0.6744], ["N", 0.4753, 0.5283, 0.7756], ["O", 0.2202, 0.1652, 0.9188], ["Ga", 0.4862, 0.8306, 0.7047], ["O", 0.4843, 0.6578, 0.6935], ["O", 0.4917, 0.021, 0.6483], ["O", 0.2697, 0.6517, 0.8014], ["O", 0.1689, 0.2785, 0.7512], ["O", 0.1946, 0.3365, 0.9636], ["Ge", 0.4946, 0.8217, 0.9474], ["O", 0.8328, 0.0646, 0.9084], ["Ga", 0.8599, 0.2249, 0.768], ["Ge", 0.7857, 0.7023, 0.8727], ["O", 0.136, 0.6337, 0.9093], ["O", 0.7774, 0.0771, 0.8176], ["O", 0.5656, 0.0298, 0.8674], ["O", 0.4028, 0.3453, 0.8559], ["O", 0.3545, 0.9899, 0.914], ["O", 0.7695, 0.3344, 0.6965], ["O", 0.7716, 0.7797, 0.9082], ["Ga", 0.6561, 0.1609, 0.6734], ["O", 0.7896, 0.8506, 0.6996], ["O", 0.18, 0.835, 0.649], ["O", 0.9952, 0.1523, 0.6948], ["O", 0.1391, 0.8428, 0.8103], ["N", 0.9872, 0.5233, 0.6498], ["O", 0.6691, 0.1601, 0.7619], ["Ga", 0.8895, 0.8423, 0.9404], ["O", 0.9833, 0.0155, 0.6494], ["O", 0.3086, 0.6424, 0.6479], ["O", 0.0361, 0.3242, 0.9199], ["O", 0.8557, 0.5699, 0.9152], ["O", 0.6728, 0.3502, 0.9625], ["O", 0.1823, 0.8478, 0.9643], ["Ga", 0.1082, 0.9529, 0.8422], ["Ge", 0.293, 0.8251, 0.8168], ["Ga", 0.6891, 0.8932, 0.8924], ["O", 0.0565, 0.8549, 0.9202], ["Ga", 0.2006, 0.5202, 0.9315], ["O", 0.6675, 0.0063, 0.694], ["Ge", 0.9181, 0.5125, 0.7355], ["Ga", 0.7525, 0.8823, 0.7392], ["Ge", 0.4647, 0.4707, 0.8848], ["Ge", 0.8071, 0.4798, 0.8302], ["Ga", 0.9856, 0.7732, 0.7792]]}, "structure_after_r2scan": {"lattice_angstrom": [[9.228, 5.328, 0.0], [-9.228, 5.328, 0.0], [0.0, 0.0, 44.812]], "sites_fractional": [["Si", 0.9957, 0.5017, 0.6123], ["Si", 0.1659, 0.8316, 0.6116], ["Si", 0.9958, 0.0007, 0.6122], ["Si", 0.1665, 0.3336, 0.611], ["Si", 0.3275, 0.661, 0.6112], ["Si", 0.3268, 0.1612, 0.6124], ["Si", 0.4947, 0.4995, 0.6115], ["Si", 0.6677, 0.8328, 0.6117], ["Si", 0.4959, 0.0011, 0.6112], ["Si", 0.6653, 0.3321, 0.6103], ["Si", 0.8269, 0.6617, 0.6121], ["Si", 0.8291, 0.1629, 0.6114], ["C", 0.1645, 0.6655, 0.5973], ["C", 0.3303, 0.9978, 0.5969], ["C", 0.1627, 0.1651, 0.5975], ["C", 0.331, 0.499, 0.5965], ["C", 0.4979, 0.8321, 0.5994], ["C", 0.4962, 0.3318, 0.5987], ["C", 0.6634, 0.665, 0.5977], ["C", 0.8308, 0.9989, 0.5971], ["C", 0.6641, 0.1645, 0.5972], ["C", 0.8298, 0.4994, 0.5968], ["C", 0.9965, 0.8316, 0.5996], ["C", 0.9968, 0.3323, 0.5988], ["Si", 0.1663, 0.6664, 0.5554], ["Si", 0.3328, 0.9995, 0.5553], ["Si", 0.1658, 0.1662, 0.5556], ["Si", 0.3329, 0.4997, 0.555], ["Si", 0.4995, 0.8331, 0.556], ["Si", 0.4991, 0.3331, 0.5559], ["Si", 0.6661, 0.6661, 0.5555], ["Si", 0.8332, 1.0, 0.5553], ["Si", 0.6663, 0.1661, 0.5552], ["Si", 0.8328, 0.5002, 0.5552], ["Si", 0.9993, 0.8329, 0.5561], ["Si", 0.9993, 0.333, 0.556], ["C", 0.1667, 0.5, 0.5414], ["C", 0.3333, 0.8333, 0.5414], ["C", 0.1667, 1.0, 0.5414], ["C", 0.3333, 0.3333, 0.5414], ["C", 0.5, 0.6667, 0.5414], ["C", 0.5, 0.1667, 0.5414], ["C", 0.6667, 0.5, 0.5414], ["C", 0.8333, 0.8333, 0.5414], ["C", 0.6667, 1.0, 0.5414], ["C", 0.8333, 0.3333, 0.5414], ["C", 0.0, 0.6667, 0.5414], ["C", 0.0, 0.1667, 0.5414], ["Si", 0.1667, 0.5, 0.4992], ["Si", 0.3333, 0.8333, 0.4992], ["Si", 0.1667, 1.0, 0.4992], ["Si", 0.3333, 0.3333, 0.4992], ["Si", 0.5, 0.6667, 0.4992], ["Si", 0.5, 0.1667, 0.4992], ["Si", 0.6667, 0.5, 0.4992], ["Si", 0.8333, 0.8333, 0.4992], ["Si", 0.6667, 1.0, 0.4992], ["Si", 0.8333, 0.3333, 0.4992], ["Si", 0.0, 0.6667, 0.4992], ["Si", 0.0, 0.1667, 0.4992], ["C", 0.1667, 0.6667, 0.4851], ["C", 0.3333, 0.0, 0.4851], ["C", 0.1667, 0.1667, 0.4851], ["C", 0.3333, 0.5, 0.4851], ["C", 0.5, 0.8333, 0.4851], ["C", 0.5, 0.3333, 0.4851], ["C", 0.6667, 0.6667, 0.4851], ["C", 0.8333, 0.0, 0.4851], ["C", 0.6667, 0.1667, 0.4851], ["C", 0.8333, 0.5, 0.4851], ["C", 0.0, 0.8333, 0.4851], ["C", 0.0, 0.3333, 0.4851], ["Si", 0.1667, 0.6667, 0.443], ["Si", 0.3333, 0.0, 0.443], ["Si", 0.1667, 0.1667, 0.443], ["Si", 0.3333, 0.5, 0.443], ["Si", 0.5, 0.8333, 0.443], ["Si", 0.5, 0.3333, 0.443], ["Si", 0.6667, 0.6667, 0.443], ["Si", 0.8333, 0.0, 0.443], ["Si", 0.6667, 0.1667, 0.443], ["Si", 0.8333, 0.5, 0.443], ["Si", 0.0, 0.8333, 0.443], ["Si", 0.0, 0.3333, 0.443], ["C", 1.0, 0.5, 0.4291], ["C", 0.1667, 0.8333, 0.4291], ["C", 0.0, 0.0, 0.4291], ["C", 0.1667, 0.3333, 0.4291], ["C", 0.3333, 0.6667, 0.4291], ["C", 0.3333, 0.1667, 0.4291], ["C", 0.5, 0.5, 0.4291], ["C", 0.6667, 0.8333, 0.4291], ["C", 0.5, 1.0, 0.4291], ["C", 0.6667, 0.3333, 0.4291], ["C", 0.8333, 0.6667, 0.4291], ["C", 0.8333, 0.1667, 0.4291], ["Si", 1.0, 0.5, 0.3868], ["Si", 0.1667, 0.8333, 0.3868], ["Si", 0.0, 0.0, 0.3868], ["Si", 0.1667, 0.3333, 0.3868], ["Si", 0.3333, 0.6667, 0.3868], ["Si", 0.3333, 0.1667, 0.3868], ["Si", 0.5, 0.5, 0.3868], ["Si", 0.6667, 0.8333, 0.3868], ["Si", 0.5, 1.0, 0.3868], ["Si", 0.6667, 0.3333, 0.3868], ["Si", 0.8333, 0.6667, 0.3868], ["Si", 0.8333, 0.1667, 0.3868], ["C", 0.1667, 0.6667, 0.3727], ["C", 0.3333, 0.0, 0.3727], ["C", 0.1667, 0.1667, 0.3727], ["C", 0.3333, 0.5, 0.3727], ["C", 0.5, 0.8333, 0.3727], ["C", 0.5, 0.3333, 0.3727], ["C", 0.6667, 0.6667, 0.3727], ["C", 0.8333, 0.0, 0.3727], ["C", 0.6667, 0.1667, 0.3727], ["C", 0.8333, 0.5, 0.3727], ["C", 0.0, 0.8333, 0.3727], ["C", 0.0, 0.3333, 0.3727], ["H", 0.1667, 0.6667, 0.3488], ["H", 0.3333, 0.0, 0.3488], ["H", 0.1667, 0.1667, 0.3488], ["H", 0.3333, 0.5, 0.3488], ["H", 0.5, 0.8333, 0.3488], ["H", 0.5, 0.3333, 0.3488], ["H", 0.6667, 0.6667, 0.3488], ["H", 0.8333, 0.0, 0.3488], ["H", 0.6667, 0.1667, 0.3488], ["H", 0.8333, 0.5, 0.3488], ["H", 0.0, 0.8333, 0.3488], ["H", 0.0, 0.3333, 0.3488], ["Si", 0.0038, 0.5043, 0.999], ["Si", 0.172, 0.8374, 0.001], ["Si", 0.0025, 0.0047, 0.0001], ["Si", 0.1732, 0.3336, 0.0005], ["Si", 0.3322, 0.6634, 0.9984], ["Si", 0.337, 0.1639, 0.0012], ["Si", 0.502, 0.4988, 0.9996], ["Si", 0.6675, 0.8331, 0.0003], ["Si", 0.5037, 0.9975, 0.9996], ["Si", 0.6687, 0.3372, 0.9994], ["Si", 0.8396, 0.6703, 0.0012], ["Si", 0.8344, 0.1703, 0.9995], ["C", 0.1688, 0.6681, 0.0136], ["C", 0.3387, 0.0003, 0.0144], ["C", 0.1706, 0.1672, 0.0144], ["C", 0.3358, 0.5009, 0.0139], ["C", 0.4998, 0.8301, 0.0139], ["C", 0.5019, 0.3328, 0.0141], ["C", 0.6696, 0.6671, 0.0135], ["C", 0.8337, 0.0024, 0.0136], ["C", 0.6677, 0.1689, 0.0131], ["C", 0.8363, 0.5011, 0.0136], ["C", 0.0046, 0.8381, 0.0146], ["C", 0.0042, 0.3358, 0.0126], ["Si", 0.1671, 0.6667, 0.0559], ["Si", 0.3345, 1.0, 0.0564], ["Si", 0.1672, 0.1666, 0.0564], ["Si", 0.3337, 0.5004, 0.056], ["Si", 0.4993, 0.8321, 0.056], ["Si", 0.5003, 0.333, 0.0562], ["Si", 0.6668, 0.6665, 0.056], ["Si", 0.8331, 0.0004, 0.0559], ["Si", 0.6664, 0.1669, 0.0557], ["Si", 0.8339, 0.4999, 0.056], ["Si", 0.0009, 0.8344, 0.0564], ["Si", 0.0008, 0.334, 0.0556], ["C", 0.1667, 0.5, 0.0701], ["C", 0.3333, 0.8333, 0.0701], ["C", 0.1667, 1.0, 0.0701], ["C", 0.3333, 0.3333, 0.0701], ["C", 0.5, 0.6667, 0.0701], ["C", 0.5, 0.1667, 0.0701], ["C", 0.6667, 0.5, 0.0701], ["C", 0.8333, 0.8333, 0.0701], ["C", 0.6667, 1.0, 0.0701], ["C", 0.8333, 0.3333, 0.0701], ["C", 0.0, 0.6667, 0.0701], ["C", 0.0, 0.1667, 0.0701], ["Si", 0.1667, 0.5, 0.1124], ["Si", 0.3333, 0.8333, 0.1124], ["Si", 0.1667, 1.0, 0.1124], ["Si", 0.3333, 0.3333, 0.1124], ["Si", 0.5, 0.6667, 0.1124], ["Si", 0.5, 0.1667, 0.1124], ["Si", 0.6667, 0.5, 0.1124], ["Si", 0.8333, 0.8333, 0.1124], ["Si", 0.6667, 1.0, 0.1124], ["Si", 0.8333, 0.3333, 0.1124], ["Si", 0.0, 0.6667, 0.1124], ["Si", 0.0, 0.1667, 0.1124], ["C", 0.1667, 0.6667, 0.1264], ["C", 0.3333, 0.0, 0.1264], ["C", 0.1667, 0.1667, 0.1264], ["C", 0.3333, 0.5, 0.1264], ["C", 0.5, 0.8333, 0.1264], ["C", 0.5, 0.3333, 0.1264], ["C", 0.6667, 0.6667, 0.1264], ["C", 0.8333, 0.0, 0.1264], ["C", 0.6667, 0.1667, 0.1264], ["C", 0.8333, 0.5, 0.1264], ["C", 0.0, 0.8333, 0.1264], ["C", 0.0, 0.3333, 0.1264], ["Si", 0.1667, 0.6667, 0.1686], ["Si", 0.3333, 0.0, 0.1686], ["Si", 0.1667, 0.1667, 0.1686], ["Si", 0.3333, 0.5, 0.1686], ["Si", 0.5, 0.8333, 0.1686], ["Si", 0.5, 0.3333, 0.1686], ["Si", 0.6667, 0.6667, 0.1686], ["Si", 0.8333, 0.0, 0.1686], ["Si", 0.6667, 0.1667, 0.1686], ["Si", 0.8333, 0.5, 0.1686], ["Si", 0.0, 0.8333, 0.1686], ["Si", 0.0, 0.3333, 0.1686], ["C", 1.0, 0.5, 0.1825], ["C", 0.1667, 0.8333, 0.1825], ["C", 0.0, 0.0, 0.1825], ["C", 0.1667, 0.3333, 0.1825], ["C", 0.3333, 0.6667, 0.1825], ["C", 0.3333, 0.1667, 0.1825], ["C", 0.5, 0.5, 0.1825], ["C", 0.6667, 0.8333, 0.1825], ["C", 0.5, 1.0, 0.1825], ["C", 0.6667, 0.3333, 0.1825], ["C", 0.8333, 0.6667, 0.1825], ["C", 0.8333, 0.1667, 0.1825], ["Si", 1.0, 0.5, 0.2247], ["Si", 0.1667, 0.8333, 0.2247], ["Si", 0.0, 0.0, 0.2247], ["Si", 0.1667, 0.3333, 0.2247], ["Si", 0.3333, 0.6667, 0.2247], ["Si", 0.3333, 0.1667, 0.2247], ["Si", 0.5, 0.5, 0.2247], ["Si", 0.6667, 0.8333, 0.2247], ["Si", 0.5, 1.0, 0.2247], ["Si", 0.6667, 0.3333, 0.2247], ["Si", 0.8333, 0.6667, 0.2247], ["Si", 0.8333, 0.1667, 0.2247], ["C", 0.1667, 0.6667, 0.2388], ["C", 0.3333, 0.0, 0.2388], ["C", 0.1667, 0.1667, 0.2388], ["C", 0.3333, 0.5, 0.2388], ["C", 0.5, 0.8333, 0.2388], ["C", 0.5, 0.3333, 0.2388], ["C", 0.6667, 0.6667, 0.2388], ["C", 0.8333, 0.0, 0.2388], ["C", 0.6667, 0.1667, 0.2388], ["C", 0.8333, 0.5, 0.2388], ["C", 0.0, 0.8333, 0.2388], ["C", 0.0, 0.3333, 0.2388], ["H", 0.1667, 0.6667, 0.2627], ["H", 0.3333, 0.0, 0.2627], ["H", 0.1667, 0.1667, 0.2627], ["H", 0.3333, 0.5, 0.2627], ["H", 0.5, 0.8333, 0.2627], ["H", 0.5, 0.3333, 0.2627], ["H", 0.6667, 0.6667, 0.2627], ["H", 0.8333, 0.0, 0.2627], ["H", 0.6667, 0.1667, 0.2627], ["H", 0.8333, 0.5, 0.2627], ["H", 0.0, 0.8333, 0.2627], ["H", 0.0, 0.3333, 0.2627], ["O", 0.5073, 0.1559, 0.6988], ["O", 0.7318, 0.4286, 0.746], ["O", 0.9651, 0.6042, 0.7011], ["Ga", 0.1526, 0.6514, 0.674], ["O", 0.7031, 0.2964, 0.8161], ["N", 0.9994, 0.522, 0.8381], ["Ge", 0.3262, 0.4983, 0.6726], ["Ga", 0.0245, 0.6739, 0.9387], ["N", 0.8125, 0.6125, 0.8037], ["Ge", 0.3194, 0.9939, 0.6707], ["Ge", 0.8282, 0.4924, 0.6702], ["N", 0.0062, 0.0117, 0.9617], ["Ga", 0.6163, 0.1069, 0.8272], ["Ga", 0.1003, 0.3285, 0.7151], ["N", 0.3354, 0.6634, 0.9591], ["O", 0.9716, 0.7609, 0.8651], ["O", 0.8781, 0.0551, 0.7577], ["Ga", 0.0576, 0.1688, 0.9355], ["Ge", 0.6164, 0.3308, 0.7153], ["Ge", 0.2258, 0.2648, 0.8378], ["N", 0.3048, 0.1358, 0.6496], ["O", 0.283, 0.3427, 0.6972], ["O", 0.2748, 0.0323, 0.852], ["Ga", 0.3603, 0.3326, 0.9419], ["O", 0.7889, 0.7411, 0.7567], ["Ga", 0.4508, 0.6876, 0.7795], ["O", 0.7353, 0.2758, 0.9089], ["N", 0.5443, 0.8316, 0.7474], ["O", 0.692, 0.8356, 0.6484], ["Ge", 0.8463, 0.2229, 0.9253], ["O", 0.9465, 0.9404, 0.8071], ["Ge", 0.3446, 0.3333, 0.766], ["O", 0.5168, 0.3611, 0.9122], ["Ga", 0.1735, 0.1644, 0.6738], ["O", 0.8603, 0.6824, 0.9648], ["O", 0.8021, 0.6404, 0.6495], ["O", 0.5287, 0.8427, 0.9084], ["O", 0.189, 0.5156, 0.6964], ["O", 0.0782, 0.1127, 0.8516], ["O", 0.3257, 0.8345, 0.6911], ["O", 0.0974, 0.957, 0.759], ["O", 0.0264, 0.632, 0.7614], ["O", 0.0062, 0.3148, 0.7949], ["O", 0.7387, 0.4911, 0.8624], ["O", 0.3315, 0.455, 0.9112], ["Ge", 0.3708, 0.9799, 0.8749], ["Ge", 0.6698, 0.6165, 0.7843], ["Ga", 0.0813, 0.6564, 0.8695], ["O", 0.4148, 0.2396, 0.7461], ["O", 0.5974, 0.6192, 0.8754], ["O", 0.8348, 0.179, 0.9631], ["Ge", 0.1039, 0.4668, 0.8163], ["O", 0.0137, 0.5194, 0.962], ["Ga", 0.6562, 0.6617, 0.6749], ["O", 0.3395, 0.1556, 0.9638], ["O", 0.5093, 0.981, 0.9633], ["O", 0.3505, 0.9338, 0.7487], ["O", 0.2439, 0.2193, 0.7992], ["O", 0.4991, 0.4844, 0.9638], ["O", 0.8081, 0.1392, 0.6486], ["O", 0.2151, 0.425, 0.8382], ["Ga", 0.0535, 0.0891, 0.7749], ["Ge", 0.688, 0.3956, 0.9256], ["O", 0.1879, 0.3405, 0.6473], ["O", 0.6323, 0.7573, 0.8026], ["Ge", 0.5157, 0.9798, 0.7642], ["O", 0.4882, 0.5179, 0.6484], ["O", 0.2771, 0.7906, 0.8564], ["O", 0.6839, 0.3309, 0.6466], ["O", 0.7708, 0.8787, 0.8568], ["Ga", 0.2699, 0.037, 0.7367], ["O", 0.6601, 0.8305, 0.9631], ["Ge", 0.7775, 0.9206, 0.8197], ["O", 0.9618, 0.3586, 0.7383], ["Ge", 0.2147, 0.0002, 0.936], ["O", 0.2037, 0.0151, 0.6987], ["N", 0.4679, 0.9472, 0.8043], ["O", 0.6625, 0.4917, 0.6926], ["Ge", 0.8313, 0.0014, 0.6738], ["N", 0.4724, 0.5194, 0.7751], ["O", 0.2124, 0.1588, 0.9185], ["Ga", 0.4874, 0.8253, 0.7038], ["O", 0.486, 0.653, 0.6932], ["O", 0.4927, 0.0205, 0.6483], ["O", 0.2689, 0.6489, 0.8002], ["O", 0.1676, 0.2708, 0.751], ["O", 0.1904, 0.3304, 0.9633], ["Ge", 0.4989, 0.8237, 0.9464], ["O", 0.8468, 0.0717, 0.9103], ["Ga", 0.8522, 0.2133, 0.7687], ["Ge", 0.7856, 0.658, 0.8813], ["O", 0.1211, 0.6238, 0.9083], ["O", 0.7628, 0.0723, 0.8129], ["O", 0.5519, 0.0551, 0.8657], ["O", 0.3948, 0.3345, 0.8553], ["O", 0.3443, 0.9838, 0.9131], ["O", 0.7748, 0.3305, 0.696], ["O", 0.7824, 0.7874, 0.9085], ["Ga", 0.6584, 0.1567, 0.6728], ["O", 0.7909, 0.8455, 0.6993], ["O", 0.1825, 0.8319, 0.6486], ["O", 0.9962, 0.147, 0.6946], ["O", 0.1259, 0.8309, 0.8104], ["N", 0.9902, 0.5228, 0.6496], ["O", 0.6644, 0.15, 0.7584], ["Ga", 0.8847, 0.8402, 0.9424], ["O", 0.9846, 0.0129, 0.6492], ["O", 0.3085, 0.637, 0.6479], ["O", 0.0383, 0.3291, 0.9202], ["O", 0.8268, 0.5692, 0.9147], ["O", 0.6729, 0.3453, 0.9628], ["O", 0.1822, 0.8467, 0.9641], ["Ga", 0.0766, 0.9393, 0.8419], ["Ge", 0.2852, 0.8214, 0.8151], ["Ga", 0.7056, 0.8975, 0.8928], ["O", 0.0497, 0.8491, 0.9207], ["Ga", 0.1981, 0.5196, 0.9313], ["O", 0.6678, 0.9998, 0.6934], ["Ge", 0.9203, 0.5039, 0.735], ["Ga", 0.7514, 0.8767, 0.7386], ["Ge", 0.456, 0.4527, 0.8852], ["Ge", 0.8101, 0.4747, 0.828], ["Ga", 0.9804, 0.7618, 0.778]]}, "definitions": "The barrier for holes is the channel's valence edge less the insulator's, and that for electrons is the insulator's conduction edge less the channel's. By our own rule, the glass's valence edge passes over one filled level for every 20 anions, which in oxides usually puts it 0.2 to 0.7 eV under the highest, and with nitrogen can put it further. Its conduction edge passes over up to as many empty levels that are spread over fewer than ten atoms.", "notes_on_the_results": {"known_limit": "Against 12 measured cases on GaN and SiC, ten of this method's conduction edges were within about 0.8 eV, as often high as low. MgO's was about 3 eV too low, and that of an oxide of Al and Ti 1.5 eV too high. So a change in the barrier for electrons between insulators was no better than predicting none. "}, "run_times": ["r²SCAN and HSE06 on the channel's crystal (8 atoms): 8 s on 16 vCPUs (Intel Xeon).", "melt, quench and vibrations of the glass with PET-MAD, 6 runs (117 atoms): 1,190 to 2,198 s each on 4 vCPUs (AMD EPYC, Intel Xeon).", "r²SCAN relaxation of the glass in the DFT code, 6 runs (117 atoms): 355 to 1,028 s each on 16 vCPUs (Intel Xeon).", "levels of the glass in the DFT code, once with HSE06 and twice with dielectric-dependent PBE0, 6 runs (117 atoms): 495 to 1,225 s each on 16 vCPUs (Intel Xeon).", "melt and quench of the insulator on the channel with PET-MAD, 10 runs (291 atoms): 670 to 5,398 s each on 16 vCPUs (AMD EPYC, Intel Xeon).", "r²SCAN relaxation of the stack in the DFT code, 10 runs (387 atoms): 245 to 1,407 s each on 16 vCPUs (Intel Xeon)."]}